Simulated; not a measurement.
{"formula": "SrScPd2Al4", "space_group": "Amm2", "property": "plasma frequency and Fermi velocity", "method": {"name": "r²SCAN", "program": "The DFT code and BoltzTraP2 26.3.1", "known_error": "In our tests on 28 metals, its plasma frequencies missed the measured ones by 13% in the median and were mostly too high, most of all in the magnets Fe and FeSn, at 1.7 and 2.6 times the measured."}, "notes": ["BoltzTraP2 interpolated the bands from 1576 irreducible k-points. The sums over the Fermi surface are at 300 K, without spin–orbit coupling. The plasma frequency is Drude's, unscreened. All electrons are taken to have one mean free path λ, which isn't calculated. Correlations that make electrons heavier are left out."], "structure": {"cell": {"a": 7.162, "b": 4.249, "c": 10.163}, "sites": [["Sr", "2a", 0, 0, 0], ["Sc", "2b", 0.5, 0, 0.1277], ["Pd", "2a", 0, 0, 0.2785], ["Pd", "2b", 0.5, 0, 0.8523], ["Al", "4c", 0.2076, 0, 0.714], ["Al", "4c", 0.3141, 0, 0.4078]], "relaxed_in": "r²SCAN", "starting_structure": "a calculated one from the Open Quantum Materials Database"}, "values": {"plasma_frequency_eV": 3.73, "rms_fermi_velocity_1e5_m_per_s": 4.27, "resistivity_times_mean_free_path_1e-16_ohm_m2": 16.6, "lowest_plasma_frequency_eV": 3.31, "highest_plasma_frequency_eV": 4.26, "resistivity_times_mean_free_path_along_best_axis_1e-16_ohm_m2": 13.7, "resistivity_times_mean_free_path_along_worst_axis_1e-16_ohm_m2": 20.0}, "ground_state": {"method": "r²SCAN", "program": "dft", "energy_above_hull_meV_per_atom": 91, "magnetic_order": "none"}, "notes_on_the_results": {"notes": ["The plasma frequency is 4.26 eV along b, 3.56 along c and 3.31 along a, with a root mean square of 3.73. On their own k-mesh, these sums have 0.56 states per eV and atom at the Fermi level.", "The resistivity times λ is 13.7 × 10⁻¹⁶ Ω m² along b, 17.3 along c and 20.0 along a, with a harmonic mean of 16.6."]}, "run_times": {"this_property": ["r²SCAN single point with band energies (8 atoms, 288 k-points, bands at 102 k-points): 18 s on 4 vCPUs (AMD EPYC).", "r²SCAN single point with band energies, 6 runs (8 atoms, 288 k-points): from 9 s (bands at 320 k-points) to 23 s (bands at 630 k-points) on 16 vCPUs, summing to 93 s.", "BoltzTraP2, band interpolation and Boltzmann transport, 4 runs (8 atoms, 5 bands): from 3 s (102 irreducible k-points) to 13 s (1,576 irreducible k-points) on 4 vCPUs (Intel Xeon), summing to 25 s.", "Together these used 28 vCPU-minutes."]}}